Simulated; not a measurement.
{"formula": "Sc6NiIr5", "space_group": "Cmmm", "property": "Mössbauer parameters", "of": {"nucleus": "193Ir"}, "method": {"name": "r²SCAN", "program": "dft", "known_error": "These runs use the DFT code's usual PAW data, as the ground state did."}, "notes": ["The hyperfine field rests on the calculated magnetic order, leaves out its orbital and dipolar parts, which can be as large, and isn't given as a value. It has hardly been tested at this nucleus, and may be several times off.", "Spin–orbit coupling is left out, which can move the gradients at and beside Ir. In our tests it moved some heavy elements' by next to nothing, and Bi's in Bi₂Se₃ by over half.", "The gradients are those of the magnetic state, whose order, uneven filling of the orbitals or slight distortion can give a site a gradient or an asymmetry that the structure's symmetry forbids."], "caution": "Some of these results are doubtful; see the notes after them.", "structure": {"cell": {"a": 4.541, "b": 13.624, "c": 6.379}, "sites": [["Sc", "4k", 0, 0, 0.2471], ["Sc", "8n", 0, 0.3343, 0.248], ["Ni", "2b", 0.5, 0, 0], ["Ir", "2c", 0.5, 0, 0.5], ["Ir", "4i", 0, 0.1658, 0], ["Ir", "4j", 0, 0.1669, 0.5]], "relaxed_in": "r²SCAN", "starting_structure": "a calculated one from the Alexandria database"}, "values": {"sites": {"Ir1": {"isomer_shift_mm_per_s": 1.45, "quadrupole_splitting_mm_per_s": -0.1, "Vzz_1e21_V_per_m2": -0.61, "asymmetry": 0.79, "Vzz_axis": "along a", "contact_hyperfine_field_T": null}, "Ir2": {"isomer_shift_mm_per_s": 1.6, "quadrupole_splitting_mm_per_s": 0.12, "contact_hyperfine_field_T": null}, "Ir3": {"isomer_shift_mm_per_s": 1.01, "quadrupole_splitting_mm_per_s": -0.31, "Vzz_1e21_V_per_m2": -1.99, "asymmetry": 0.38, "Vzz_axis": "along c", "contact_hyperfine_field_T": null}}, "mean_isomer_shift_mm_per_s": 1.34}, "ground_state": {"method": "r²SCAN", "program": "dft", "energy_above_hull_meV_per_atom": 4, "magnetic_order": "antiferromagnetic", "kind_of_order_is_decided_in_this_method": false}, "notes_on_the_results": {"notes": ["The parameters are for atoms at rest. Velocities are for the γ ray of 73 keV. The splitting has the sign of eQVzz, for the ground level's tabulated quadrupole moment Q of +751 mb (Stone, IAEA, INDC(NDS)-0833, 2021). A site's number counts its element's sites in the structure's order.", "At Ir1 the calculation gives a contact hyperfine field of size 16.9 T.", "At Ir2, a coarser mesh of k-points changes the quadrupole splitting by 0.05 mm/s.", "So its gradient, in 10²¹ V/m², isn't given as a value: Vzz = +0.76 along a and η = 0.36.", "At Ir2 the calculation gives a contact hyperfine field of size 21.9 T.", "At Ir3, a coarser mesh of k-points changes the quadrupole splitting by 0.04 mm/s.", "At Ir3 the calculation gives a contact hyperfine field of size 2.3 T.", "By Löwdin's projections in the DFT code, Ir1's d orbitals hold 8.14 electrons, and dxy + dx²−y² − (dxz + dyz)/2 − dz² is +0.02, with z along the axis of Vzz; Ir2's d orbitals hold 8.14 electrons, and dxy + dx²−y² − (dxz + dyz)/2 − dz² is −0.02, with z along the axis of Vzz; Ir3's d orbitals hold 8.11 electrons, and dxy + dx²−y² − (dxz + dyz)/2 − dz² is +0.01, with z along the axis of Vzz. These counts move charge from anions to cations, so they compare only between sites with like neighbours, and to about 0.03 electron. A positive imbalance makes Vzz more positive, but uneven p orbitals, which aren't counted, often outweigh it.", "The isomer shift is against Ir metal, from the density at the nucleus by a straight line that is fitted to the measured shifts of 7 sites. So few sites make the known error itself unsure, and five of them are complex ions, which we calculated in salts of our own choice.", "The remaining notes are on the crystal's structure and ground state.", "The magnetic order is undecided, since the lowest states are too close to rank with confidence. Only some starts reach its moments, and DFT often gives such a metal moments that the real one lacks, so this one's may not be real."]}, "run_times": {"this_property": ["r²SCAN single point with electric field gradients (24 atoms, 480 k-points, spin-polarised): 2.6 min on 16 vCPUs (Intel Xeon).", "r²SCAN single point with electric field gradients on a coarser k-mesh as a check (24 atoms, 216 k-points, spin-polarised): 55 s on 16 vCPUs (Intel Xeon).", "r²SCAN single point (24 atoms, 216 k-points, spin-polarised): 54 s on 16 vCPUs (AMD EPYC).", "Together these used 70 vCPU-minutes."]}}